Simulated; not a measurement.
{"formula": "Rb4CrNp3S8", "space_group": "R-3m", "property": "band gap", "method": {"name": "HSE06, without phonons or spin–orbit coupling", "program": "dft", "known_error": "We have no test on such magnets, and in our tests on four magnetic dioxides of actinides HSE06 missed the measured gap by 0.3 eV on average."}, "notes": ["Whether the gap is direct is left open, since the calculated cell is nearly 4 copies of a smaller one, whose bands it folds together.", "HSE06 can open a false gap in a magnetic chalcogenide, pnictide or intermetallic compound of V, Cr, Fe, Co or Ni that is really a metal, or make a real gap far too wide: in one of our tests three times the measured one.", "HSE06 with spin–orbit coupling isn't set up here for magnets.", "Spin–orbit coupling, which is left out, splits a partly filled f shell, and may change this gap markedly.", "The remaining notes are on the crystal's structure and ground state.", "A partly filled 5f shell has several states in r²SCAN, and a calculation can end in one that is up to 0.1 eV per atom above the lowest, with another gap and another ranking of the magnetic orders.", "The ground state's moments on neptunium are the spins alone, without the orbital moments that spin–orbit coupling brings. The real moments on neptunium, and their order, may be quite different, or they may vanish.", "r²SCAN puts the filled 5f levels of neptunium too high and the empty ones too low, which can close a gap, and then makes its magnetic order unreliable.", "r²SCAN+rVV10 can give a metal moments that are too large, or that the real one lacks, and can choose the wrong order."], "caution": "Some of these results are doubtful; see the notes after them.", "structure": {"cell": {"a": 8.061, "c": 22.874}, "sites": [["Rb", "3a", 0, 0, 0], ["Rb", "9e", 0.5, 0, 0], ["Cr", "3b", 0, 0, 0.5], ["Np", "9d", 0.5, 0, 0.5], ["S", "6c", 0, 0, 0.2339], ["S", "18h", 0.1566, 0.8434, 0.563]], "relaxed_in": "r²SCAN+rVV10", "starting_structure": "a calculated one from the Alexandria database"}, "values": {"band_gap_eV": 0.58, "gap_type": null, "least_direct_gap_eV": null, "band_gap_with_spin_orbit_eV": null}, "ground_state": {"method": "r²SCAN+rVV10", "program": "dft", "energy_above_hull_meV_per_atom": 50, "band_gap_eV": 0.0, "magnetic_order": "ferromagnetic", "kind_of_order_is_decided_in_this_method": false}, "notes_on_the_results": {"notes": ["HSE06's state is the lower of two that were found with the d or f orbitals filled differently, by 17 meV per atom.", "The structure was relaxed as a metal's, since r²SCAN+rVV10 leaves it no gap.", "The remaining notes are on the crystal's structure and ground state.", "The magnetic order is undecided, since the lowest states are too close to rank with confidence.", "The Cr ions lie on a symmetry axis and, by a rough count from the net moment, may have their d level partly filled, and no run started from a Jahn–Teller distortion that alternates from ion to ion. So r²SCAN+rVV10 could have missed a gap that needs such a distortion, or an order of the orbitals or charges.", "The ground state's bands, in r²SCAN+rVV10, touch or overlap only slightly, and that functional can close a real gap.", "A further run with spin–orbit coupling ended with markedly other moments than the ground state's, which may or may not be the coupling's doing."]}, "run_times": {"this_property": ["HSE06 single point with band energies (16 atoms, 50 k-points, bands at 2 k-points, spin-polarised): 39 min on 16 vCPUs (Intel Xeon).", "HSE06 single point with band energies, 2 runs (16 atoms, 50 k-points, spin-polarised): 13 min (bands at 2 k-points) and 15 min (bands at 9 k-points) on 32 vCPUs (Intel Xeon).", "PBEsol+U single point, 6 runs (16 atoms, 2×2×2 k-mesh, spin-polarised): 30 s to 7.2 min each on 4 vCPUs (Intel Xeon), summing to 20 min.", "PBEsol+U search for the lowest filling of the orbitals (16 atoms, 2×2×2 k-mesh, spin-polarised, light settings): 12 min on 4 vCPUs (Intel Xeon).", "Together these used 28 vCPU-hours."]}}